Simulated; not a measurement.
{"step": "SiCl2F* → SiClF* + Cl*", "face": "CoSi₂(110)", "about": "Part of a network of reactions for the thermal atomic layer deposition of CoSi2 on itself. The slab was cut from the crystal at rev-vdW-DF2's lattice (a = 5.349 Å), and is 7.6 Å thick, with its lowest 60% of atoms held and Co and Si outermost. In rev-vdW-DF2 its surface energy is 16% above that of the lowest face that was tried, (111), at chemical potentials midway between those of the film's equilibria with its two neighbouring solids. In rev-vdW-DF2's tests of this slab with Cl, CO and an adatom, a finer k-mesh than the energies' moved an energy of adsorption by up to 0.03 eV (1.8%), a wider cell (where the site was the same) by 0.02 eV (1.3%), and more held layers by 0.03 eV (1.8%), where the percentages are of those energies' mean size.", "method": "Plane-wave PAW DFT in our DFT code. rev-vdW-DF2 made the structures and vibrations, from starts that learned potentials proposed, and r²SCAN+rVV10, optB88-vdW and RPBE are single points on those structures. optB88-vdW is close kin to rev-vdW-DF2, so their agreement shows little, and RPBE has no dispersion, so it binds large fragments too weakly. A star marks what is adsorbed. Each fragment is alone in its cell on a clean face, where a film that grows is crowded and rough. Energies are electronic, with no zero-point energy unless they say so. The slab is Co30Si60, with its lowest 54 atoms held, in a cell of 1.21 nm² by 25 Å, with a dipole correction. Its k-mesh is 2×2 shifted for structures and 3×3 shifted for energies, which are extrapolated from a Gaussian smearing of 0.2 eV. Each energy had a search for lower electronic states. rev-vdW-DF2's also tested for a magnet, and the other methods have spin only where it found one. Wavenumbers are with the slab held still, so by the reduced mass the stretch of a bond to one of its atoms is too low, by up to about half where that atom is much the lighter. Reactants and products are each at their lowest found, and apart, from runs that aren't among those timed here. Atoms count as bonded within 1.22 times the sum of their covalent radii plus 0.1 Å, and hollows of different stacking aren't told apart.", "search": "The learned potential PET-MAD began 18 scans and 40 guesses with the bonds half made, and refined the lowest, which it also tried at 24 other places. Another learned potential climbed from 32 copies of the lowest tops. DFT tried 3 of the lowest paths, and a lower one may exist. Moves between sites and conformers are taken to be faster than the step. One calculator jumped between all these structures, which is the likely cause of any warning on its trajectory's energy.", "known_errors": ["Against 15 barriers of small molecules on Ru, Rh, Ir and NiAl, derived from measurements (three are those of functionals that match molecular beams, one of them RPBE), the mean absolute error was 0.41 eV (46% of the mean size) in rev-vdW-DF2, 0.50 (55%) in r²SCAN+rVV10, 0.35 (39%) in optB88-vdW and 0.16 (18%) in RPBE. On average rev-vdW-DF2 put the 7 from the gas 0.56 eV (77%) too low, the 5 splittings on the surface 0.29 eV (31%) too low and the 3 recombinations 0.28 eV (22%) too high. In rev-vdW-DF2, 29 differences between them of over 0.2 eV (0.87 on average) were 58% off, and 86% had the right sign. So rev-vdW-DF2 missed our pass mark (0.2 eV and 25%, with differences under 50% off and 85% right in sign). RPBE met it. Trends between faces are barely tested. No measured case had a halogen, a precursor or a large ligand, or was on Mo or a silicide.", "A random 162 steps were searched again on PET-MAD alone, about three times as hard and from another seed. In rev-vdW-DF2 its top was over 0.1 eV lower (about 14% of a typical barrier) in 24, and that much higher in 11. Only 10 of the lower ones were converged saddles that lead to the products, and those were at most 0.5 eV lower.", "As a test of the program alone, VASP made r²SCAN+rVV10 single points on the same structures for 1099 steps of smaller fragments without spin. Its barriers differed from our DFT code's by a mean 0.004 eV (0.6% of their mean size), and by at most 0.03."], "outcome": "The top is a saddle that was converged on DFT's forces, with a negative curvature along its mode. DFT relaxations from its two sides gave the structures before and after it. Those could stop at 0.05 eV/Å, so either may be a shelf and no true minimum.", "top_above_the_reactants_eV": {"rev-vdW-DF2": 0.15, "r²SCAN+rVV10": 0.12, "optB88-vdW": 0.17, "RPBE": 0.17, "range": "0.05 eV, 33% of their mean size (0.05 eV without RPBE)"}, "reaction_energy_eV": {"rev-vdW-DF2": 0.05, "r²SCAN+rVV10": -0.04, "optB88-vdW": 0.06, "RPBE": 0.03, "range": "0.10 eV, of values near zero (0.10 eV without RPBE)", "signs": "differ"}, "rates": {"about": "By transition-state theory, at kT/h over the highest in free energy of the top and the two sides, with no tunnelling, diffusion or count of equivalent paths. Where two fragments meet, a constant is per site, and is to be multiplied by both coverages. The adsorbate's atoms vibrate harmonically on a rigid slab, with imaginary modes and those under 50 cm⁻¹ raised to that, which understates the entropy of what is loosely bound.", "°C": [200, 300, 400], "forward": {"rev-vdW-DF2_zero_point_change_to_the_top_eV": -0.01, "rev-vdW-DF2_prefactor_over_the_top_at_300_°C_per_s": "2.4e+12", "log10_rate_constant_per_s": {"rev-vdW-DF2": [10.9, 11.2, 11.4], "r²SCAN+rVV10": [11.2, 11.4, 11.6], "optB88-vdW": [10.7, 11.0, 11.2], "RPBE": [10.7, 11.0, 11.2], "range": [0.5, 0.4, 0.4], "range_without_RPBE": [0.5, 0.4, 0.4]}}, "backward": {"rev-vdW-DF2_zero_point_change_to_the_top_eV": -0.01, "rev-vdW-DF2_prefactor_over_the_top_at_300_°C_per_s": "2.9e+12", "log10_rate_constant_per_s": {"rev-vdW-DF2": [11.4, 11.6, 11.8], "r²SCAN+rVV10": [10.8, 11.1, 11.3], "optB88-vdW": [11.4, 11.6, 11.7], "RPBE": [11.1, 11.3, 11.5], "range": [0.6, 0.5, 0.5], "range_without_RPBE": [0.6, 0.5, 0.5]}}}, "in_rev-vdW-DF2": {"apart": {"SiCl2F*": "Si to 1 Co", "Cl*": "Cl to 1 Co and 1 Si", "SiClF*": "Si to 1 Co and 1 Si"}, "along_the_path": {"before": {"eV_against_the_top_on_the_structures_mesh": -0.12, "parting_Si2–Cl4_Å": 2.28, "bonded": "Si to 1 Co and 1 Si; Cl to 1 Co"}, "top": {"eV_against_the_top_on_the_structures_mesh": 0.0, "parting_Si2–Cl4_Å": 2.59, "bonded": "Si to 1 Co and 1 Si; Cl to 1 Co and 1 Si"}, "after": {"eV_against_the_top_on_the_structures_mesh": -0.02, "parting_Si2–Cl4_Å": 3.15, "bonded": "Si to 1 Co; Cl to 1 Co and 1 Si"}}, "at_the_top": {"bonds_to_the_slab_Å": {"Si2–Co(s)": [2.16], "Si2–Si(s)": [2.85], "Cl4–Si(s)": [2.44], "Cl4–Co(s)": [2.45]}, "own_bonds_Å": {"F1–Si2": 1.6, "Si2–Cl3": 2.07, "Si2–Cl4": 2.59}, "bader_charge_e": -0.3, "bader_charges_e": {"F1": -0.85, "Si2": 1.86, "Cl3": -0.73, "Cl4": -0.58}, "work_function_eV": {"clean": 5.09, "with_it": 5.3}, "d_band_centre_of_the_bonded_atoms_when_clean_eV": -1.17, "largest_move_of_a_slab_atom_Å": 0.2, "wavenumbers_cm-1": "26i 28 61 82 110 140 176 195 240 298 528 845", "structure_Å": "F1 0.00 0.00 3.27; Si2 1.13 0.10 2.13; Cl3 2.89 0.05 3.22; Cl4 1.03 2.68 2.02; Co(s) 0.89 -0.41 0.05; Si(s) 1.42 1.73 -0.18; Co(s) -0.36 3.16 0.07"}}, "run_times": ["a search for a fragment's poses with the learned potential PET-MAD (94 atoms): 761 s on 16 vCPUs (AMD EPYC).", "a search for a step's saddles with the learned potential PET-MAD (94 atoms): 1,140 s on 16 vCPUs (AMD EPYC).", "rev-vdW-DF2 search for a saddle and its ends in our DFT code, with the learned potential PET-MAD choosing the steps, 2 runs (94 atoms): 506 to 950 s each on 16 vCPUs (AMD EPYC, Intel Xeon).", "rev-vdW-DF2 relaxation of a slab in our DFT code (90 atoms): 25 s on 16 vCPUs (AMD EPYC).", "rev-vdW-DF2 single point on a slab in our DFT code, with a search for lower electronic states, 3 runs (90 to 94 atoms): 59 to 470 s each on 16 vCPUs (AMD EPYC, Intel Xeon).", "r²SCAN+rVV10 single point on a slab in our DFT code, with a search for lower electronic states, 2 runs (90 to 94 atoms): 132 to 696 s each on 16 vCPUs (AMD EPYC, Intel Xeon).", "optB88-vdW single point on a slab in our DFT code, with a search for lower electronic states, 2 runs (90 to 94 atoms): 94 to 154 s each on 16 vCPUs (Intel Xeon).", "RPBE single point on a slab in our DFT code, with a search for lower electronic states, 2 runs (90 to 94 atoms): 38 to 98 s each on 16 vCPUs (AMD EPYC, Intel Xeon).", "searches for saddles and their ends with a learned potential, and not DFT (94 atoms): 24 s on one shared H100.", "rev-vdW-DF2 force constants of an adsorbate by finite differences in our DFT code (94 atoms): 911 s on 16 vCPUs (Intel Xeon)."]}